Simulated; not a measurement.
{"series": "Bi on In in In₂O₃", "what_changes": "the dopant's concentration, and with it the shape of its ordered array", "about": "These values are gathered from the members' own records, and the series may have further members that aren't given here. A pair of members is compared in the methods that have both. The methods disagree on it if two put it in opposite orders, each by more than any stated margin, and it's otherwise too close to tell if one is within that margin. Signs are counted likewise. A percentage is null where the mean size is within the margin. Agreement between methods doesn't show that they're right.", "quantities": [{"quantity": "free electrons for each dopant, with holes negative", "methods_and_checks": ["Plane-wave PAW calculations in VASP 6.6.1 (our patched build) of ordered supercells with the undoped lattice, on r²SCAN's structures (with rVV10 in a layered host), with no spin–orbit coupling. Our own script unfolds their bands onto the host's."], "members": [{"member": "1.56% of the In sites (4.8×10²⁰ cm⁻³)", "note": "It takes the site In 8b, beside 6 O. Another site or form lies close, and the other methods might prefer it. In r²SCAN and LAK a band edge isn't well defined. In TASK other states lie between the host's edges, so the cell's own gap is narrower.", "r²SCAN": 0.0, "TASK": 0.0, "LAK": 0.0}, {"member": "3.12% of the In sites (9.5×10²⁰ cm⁻³)", "note": "It takes the site In 8b, beside 6 O. Another site or form lies close, and the other methods might prefer it. In HSE06, r²SCAN, TASK and LAK a band edge isn't well defined.", "HSE06": 0.0, "r²SCAN": 0.0, "TASK": 0.0, "LAK": 0.0}, {"member": "6.25% of the In sites (1.9×10²¹ cm⁻³)", "note": "It takes the site In 8b, beside 6 O. Another site or form lies close, and the other methods might prefer it. In HSE06, r²SCAN, TASK and LAK a band edge isn't well defined.", "HSE06": 0.0, "r²SCAN": 0.0, "TASK": 0.0, "LAK": 0.0}], "agreement": {"margin": 0.15, "all methods": {"on_each_member's_sign": {"agree": 0, "disagree": 0, "too_close_to_tell": 3}, "on_each_pair's_order": {"agree": 0, "disagree": 0, "too_close_to_tell": 3}}, "TASK against r²SCAN": {"on_each_member's_sign": {"agree": 0, "disagree": 0, "too_close_to_tell": 3}, "on_each_pair's_order": {"agree": 0, "disagree": 0, "too_close_to_tell": 3}, "mean_difference": 0.0, "mean_absolute_difference_as_percent_of_the_mean_size": null, "mean_absolute_difference_in_changes_between_members_as_percent_of_their_mean_size": null}, "LAK against r²SCAN": {"on_each_member's_sign": {"agree": 0, "disagree": 0, "too_close_to_tell": 3}, "on_each_pair's_order": {"agree": 0, "disagree": 0, "too_close_to_tell": 3}, "mean_difference": 0.0, "mean_absolute_difference_as_percent_of_the_mean_size": null, "mean_absolute_difference_in_changes_between_members_as_percent_of_their_mean_size": null}, "HSE06 against r²SCAN": {"on_each_member's_sign": {"agree": 0, "disagree": 0, "too_close_to_tell": 2}, "on_each_pair's_order": {"agree": 0, "disagree": 0, "too_close_to_tell": 1}, "mean_difference": 0.0, "mean_absolute_difference_as_percent_of_the_mean_size": null, "mean_absolute_difference_in_changes_between_members_as_percent_of_their_mean_size": null}}}, {"quantity": "the gap between the cell's own filled and empty bands, at the undoped lattice, in eV", "methods_and_checks": ["Plane-wave PAW calculations in VASP 6.6.1 (our patched build) of ordered supercells with the undoped lattice, on r²SCAN's structures (with rVV10 in a layered host), with no spin–orbit coupling. Our own script unfolds their bands onto the host's. It's over the k-points that were run, and counts the dopant's own bands. It's negative where they overlap, and isn't given where the carriers are clearly free or a band is partly filled. "], "members": [{"member": "1.56% of the In sites (4.8×10²⁰ cm⁻³)", "note": "It takes the site In 8b, beside 6 O. Another site or form lies close, and the other methods might prefer it. In r²SCAN and LAK a band edge isn't well defined. In TASK other states lie between the host's edges, so the cell's own gap is narrower.", "r²SCAN": 0.947, "TASK": 1.744, "LAK": 1.139}, {"member": "3.12% of the In sites (9.5×10²⁰ cm⁻³)", "note": "It takes the site In 8b, beside 6 O. Another site or form lies close, and the other methods might prefer it. In HSE06, r²SCAN, TASK and LAK a band edge isn't well defined.", "HSE06": 1.775, "r²SCAN": 1.12, "TASK": 1.894, "LAK": 1.311}, {"member": "6.25% of the In sites (1.9×10²¹ cm⁻³)", "note": "It takes the site In 8b, beside 6 O. Another site or form lies close, and the other methods might prefer it. In HSE06, r²SCAN, TASK and LAK a band edge isn't well defined.", "HSE06": 2.118, "r²SCAN": 1.456, "TASK": 2.21, "LAK": 1.651}], "agreement": {"margin": 0.01, "all methods": {"on_each_member's_sign": {"agree": 3, "disagree": 0}, "on_each_pair's_order": {"agree": 3, "disagree": 0}}, "TASK against r²SCAN": {"on_each_member's_sign": {"agree": 3, "disagree": 0}, "on_each_pair's_order": {"agree": 3, "disagree": 0}, "mean_difference": 0.775, "mean_absolute_difference_as_percent_of_the_mean_size": 66.0, "mean_absolute_difference_in_changes_between_members_as_percent_of_their_mean_size": 8.4}, "LAK against r²SCAN": {"on_each_member's_sign": {"agree": 3, "disagree": 0}, "on_each_pair's_order": {"agree": 3, "disagree": 0}, "mean_difference": 0.193, "mean_absolute_difference_as_percent_of_the_mean_size": 16.4, "mean_absolute_difference_in_changes_between_members_as_percent_of_their_mean_size": 0.8}, "HSE06 against r²SCAN": {"on_each_member's_sign": {"agree": 2, "disagree": 0}, "on_each_pair's_order": {"agree": 1, "disagree": 0}, "mean_difference": 0.658, "mean_absolute_difference_as_percent_of_the_mean_size": 51.1, "mean_absolute_difference_in_changes_between_members_as_percent_of_their_mean_size": 2.1}}}, {"quantity": "the lattice's mean linear strain over the dopants' density, in Å³", "methods_and_checks": ["r²SCAN in VASP 6.6.1 (our patched build): the stress of an ordered supercell, relaxed at the undoped lattice, over the host's stiffness. Against measured lattices, for 17 dopants in Si, Ge, diamond, GaAs, GaSb and two oxides, the median error in the strain over the dopants' density was 0.25 Å³, or 9%, with every sign right, which passed our check. In those oxides, Nb's in SrTiO₃ was 1% too large, and Sn's in In₂O₃ 37% too small. It has no layered host."], "members": [{"member": "1.56% of the In sites (4.8×10²⁰ cm⁻³)", "note": "It takes the site In 8b, beside 6 O. Another site or form lies close, and the other methods might prefer it. In r²SCAN and LAK a band edge isn't well defined. In TASK other states lie between the host's edges, so the cell's own gap is narrower.", "r²SCAN": 3.14}, {"member": "3.12% of the In sites (9.5×10²⁰ cm⁻³)", "note": "It takes the site In 8b, beside 6 O. Another site or form lies close, and the other methods might prefer it. In HSE06, r²SCAN, TASK and LAK a band edge isn't well defined.", "r²SCAN": 3.14}, {"member": "6.25% of the In sites (1.9×10²¹ cm⁻³)", "note": "It takes the site In 8b, beside 6 O. Another site or form lies close, and the other methods might prefer it. In HSE06, r²SCAN, TASK and LAK a band edge isn't well defined.", "r²SCAN": 3.12}]}]}